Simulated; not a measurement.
{"what": "The passage of one Ag atom through monolayer h-BN with a six-atom hole (one ring).", "series": ["Metals through monolayer h-BN with a six-atom hole (one ring) (the metal changes)", "Ag through openings in monolayer h-BN (the opening changes)", "Ag through sheets with a six-atom hole (one ring) (the sheet changes)"], "method": "Plane-wave PAW DFT in our DFT code, with a smooth cutoff about 510 eV, Gaussian smearing of 0.01 eV, a dipole correction and a search for lower electronic states at each minimum and top. Structures, and every value that names no other method, are from r²SCAN+rVV10 on Γ alone, at its own lattice constant. The values of HSE06+rVV10, rev-vdW-DF2, RPBE are single points at those structures, and not their own minima or saddles. HSE06's rVV10 has our DFT code's own fitted damping. RPBE has no dispersion. The periodic cell is neutral, with one guest, and the sheet free-standing, with no substrate, metal film or field. Energies are static, with no zero-point or thermal terms, and with collinear spin and no spin–orbit coupling.", "search": "The learned potential PET-MAD-S 1.6 proposed the structures: it dropped the atom on up to ten spots of each face (or of one, where they're alike) and put it at 16 random places in the sheet, all within 3.5 Å of the defect's middle. The minima and tops given here were then relaxed in r²SCAN+rVV10, with every atom free and the cell fixed, the tops by a climbing elastic band. The atom was also dropped into the widest channel in r²SCAN+rVV10 itself. The path is the lowest over all those hops, which may be joined through copies by symmetry. Hops that looked far lower than the highest weren't climbed. No path was tried on which the atom stays behind in place of one of the sheet's, so a lower route may exist.", "lab_check": "The barriers are unchecked, as we found no measured one for a metal's passage through a known opening. Against related measurements, mostly on supported sheets or bulk crystals, r²SCAN+rVV10 missed two of our marks. Taking a top under the free atom's energy plus 0.3 eV as passable, it gave 4 of 5 reported outcomes (3 of them inferred with DFT's help), but not the only one that was blocked, Au at bilayer silica. For K on graphene it gave a binding 46% (0.46 eV) stronger, and a height just over 7% lower, than those on graphite, against marks of 25% and 7%. It met our marks on 6 bond lengths in graphene's holes (1.2% off on average; 4 are EXAFS fits of N-doped carbon powders) and on adatoms' sites and magnetism (5 of 6 right, but not Co's site).", "known_errors": "The search can miss a lower path or minimum. A second one, with other random starts and twice the effort, moved 5 of 58 random cases' barriers by over 0.1 eV: one down by 0.4 eV (53%), and four up by 8 to 14%. Another learned potential led DFT to a barrier over 0.1 eV lower in 2 of 27 (by 4 to 5%), and to such a deeper minimum in 1 of 28 (by 7% of its binding). Cells about twice as large moved 10 barriers by 0.05 eV on average (1.5% of their mean, but 45% of the smallest), and their binding energies by up to 7%, though the cases that depend most on the k-mesh weren't among them. In 4 cases VASP, on the same structures, differed by up to 0.02 eV in the barrier (at most 8%) and up to 0.13 eV in the binding energy (29% of that one).", "definitions": "A minimum counts if the guest has pulled none of the sheet's atoms from its place and lies within 4.3 Å of the defect's axis, or else only where no other was found. A landing is the lowest such one that an atom dropped from that side relaxed into, which can lie within the sheet, or at which the proposed paths stopped at over 0.5 Å from the middle on that side, if the way from there has the same top. A barrier is the path's top over that landing, so it leaves out the energy to get away again afterwards. The binding energy is the free atom's and the empty sheet's, less that of the deepest minimum that counts, which needn't lie on the path. A height is over the sheet's middle plane, as that lies about the atom. The solid metal is fcc Ag.", "empty_sheet": {"cell": "B33N33", "unstrained_lattice_constant_A": 2.499, "faces_are_alike": true, "widest_straight_channel_radius_to_the_nuclei_A": 2.84, "buckling_A": 0.01, "cell_moment_muB": {"r²SCAN+rVV10": 0.0, "HSE06+rVV10": 0.0, "rev-vdW-DF2": 0.0, "RPBE": 0.0}, "highest_filled_and_lowest_empty_level_from_the_upper_vacuum_eV": {"r²SCAN+rVV10": [-5.41, -2.42], "HSE06+rVV10": [-6.14, -2.23]}, "about": "This is the lowest form that was found from starts near the plain cut. One whose atoms have hopped to other sites could be lower.", "largest_move_as_the_opening_relaxed_A": 0.33}, "free_atom_moment_muB": {"r²SCAN+rVV10": 1.0, "HSE06+rVV10": 1.0, "rev-vdW-DF2": 1.0, "RPBE": 1.0}, "outcome": "From above the atom relaxes as far as it does from below, so no barrier was found on the way in. What holds it back is the depth of its minimum. In r²SCAN+rVV10 the opening holds the atom 3.0 eV more tightly than the perfect sheet does, so getting away costs more than passing.", "energies": {"barrier_from_above_eV": {"r²SCAN+rVV10": 0.0}, "binding_energy_eV": {"r²SCAN+rVV10": 3.31, "HSE06+rVV10": 3.06, "rev-vdW-DF2": 3.07, "RPBE": 2.5}, "deepest_minimum_over_the_solid_metal_eV": {"r²SCAN+rVV10": -0.15}, "deepest_minimum_over_an_adatom_on_the_perfect_sheet_eV": {"r²SCAN+rVV10": -3.02, "HSE06+rVV10": -2.88, "rev-vdW-DF2": -2.89, "RPBE": -2.72}}, "agreement": {"binding_energy": "The 4 functionals span 0.81 eV (24% of r²SCAN+rVV10's value), and agree on the sign."}, "landing_from_above": {"height_A": -0.0, "nearest_neighbours_A": {"B": [2.17]}, "guest_hirshfeld_moment_muB": 0.3, "guest_bader_charge_e": 0.34, "largest_move_of_a_sheet_atom_A": 0.25, "cell_moment_muB": {"r²SCAN+rVV10": 1.0, "HSE06+rVV10": 1.0, "rev-vdW-DF2": 1.0, "RPBE": 1.0}, "highest_filled_and_lowest_empty_level_from_the_upper_vacuum_eV": {"r²SCAN+rVV10": [-3.72, -3.01], "HSE06+rVV10": [-4.3, -2.82]}}, "structures": {"about": "Cartesian positions in Å, from r²SCAN+rVV10, of the guest and of 24 of the sheet's atoms about its way.", "cell": [[14.996, 0.0, 0.0], [-7.498, 12.987, 0.0], [0.0, 0.0, 14.0]], "empty": ["B -1.15 3.59 0.00", "N 0.00 2.84 0.00", "B 2.54 -2.80 0.00", "N 3.76 -3.61 0.00", "N 2.46 -1.42 0.00", "B 2.79 1.61 0.00", "N 3.77 0.70 0.00", "B 1.15 3.59 0.00", "N 2.49 2.91 0.01", "B 3.69 -0.80 0.00", "N 5.00 -1.45 0.00", "N -3.76 -3.61 0.00", "N -5.00 -1.45 0.00", "N -3.77 0.70 0.00", "B -1.27 -5.08 0.00", "B -2.54 -2.80 0.00", "N -1.28 -3.61 0.00", "B -3.69 -0.80 0.00", "N -2.46 -1.42 0.00", "B -2.79 1.61 0.00", "N -2.49 2.91 -0.01", "B 1.27 -5.08 0.00", "B 0.00 -3.22 0.00", "N 1.28 -3.61 0.00"], "landing_from_above": ["Ag -0.02 -0.80 -0.01", "B -1.16 3.59 0.01", "N 0.00 2.82 0.00", "B 2.48 -2.84 -0.01", "N 3.74 -3.60 -0.01", "N 2.44 -1.42 -0.02", "B 2.80 1.62 -0.02", "N 3.76 0.69 -0.02", "B 1.16 3.59 0.00", "N 2.48 2.91 -0.01", "B 3.68 -0.80 -0.01", "N 4.99 -1.45 -0.01", "N -3.74 -3.60 0.01", "N -4.99 -1.45 0.01", "N -3.76 0.69 0.01", "B -1.25 -5.06 -0.01", "B -2.48 -2.84 0.00", "N -1.25 -3.63 -0.01", "B -3.68 -0.80 0.01", "N -2.44 -1.42 0.00", "B -2.80 1.62 0.01", "N -2.49 2.92 0.01", "B 1.25 -5.06 -0.01", "B 0.00 -2.96 -0.01", "N 1.25 -3.63 -0.02"]}, "run_times": ["relaxation with r²SCAN+rVV10 in our DFT code (2 atoms): 4 s on 8 vCPUs (AMD EPYC).", "starting structures, relaxed by the learned potential PET-MAD-S 1.6 (66 atoms): 75 s on 4 vCPUs (AMD EPYC).", "r²SCAN+rVV10 relaxations in our DFT code, with searches for lower electronic states, 22 runs (66 to 67 atoms): 25 to 153 s each on 16 vCPUs (AMD EPYC).", "a search for resting places and paths, by the learned potential PET-MAD-S 1.6 (67 atoms): 176 s on 8 vCPUs (AMD EPYC).", "single points in our DFT code, with searches for lower electronic states, by r²SCAN+rVV10, rev-vdW-DF2, RPBE, 3 runs (1 to 67 atoms): 39 to 238 s each on 16 vCPUs (AMD EPYC).", "HSE06+rVV10 single point in our DFT code, started from r²SCAN+rVV10's, with searches for lower electronic states, 3 runs (1 to 67 atoms): 16 to 26 s each on one H200.", "r²SCAN+rVV10 relaxation of the solid metal in our DFT code (1 atoms): 7 s on 8 vCPUs (AMD EPYC)."]}